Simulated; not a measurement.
{"formula": "MgPt5Te", "space_group": "P4/mmm", "property": "relaxed structure and formation energy", "method": {"name": "r²SCAN", "program": "our DFT code", "known_error": "On alloys and other crystals with few anions or none in our tests, it missed measured formation enthalpies by 0.05 eV per atom and volumes by 1.5% on average. Its competing phases and elements may have used any of our builds. Put on one zero, their energies agreed within 0.13 meV per atom in nine of ten, but about one magnetic run in fifty ended in another state."}, "notes": ["A learned potential took the relaxation's first steps, and DFT finished it. No distortion of lower symmetry was looked for, except any that an order of spins or orbitals brings, so the crystal may be unstable against one.", "The values with spin–orbit coupling rest on a further run, with no atom moved. All the others leave it out. In our tests on six compounds, our DFT code and VASP differed by 0.01 eV per atom on average in the coupling's effect on the formation energy.", "The hull is built from a list of measured and predicted phases of these elements, in the same method. Most of those were relaxed by a learned potential and then loosely by DFT, which in a few left the potential's cell as it was.", "In our tests the cohesive energies of 22 transition metals missed by 0.4 eV per atom on average, and a compound carries its elements' errors in proportion.", "The states at the Fermi level are averaged over about 0.1 eV.", "A label such as Pt1 counts that element's sites, in the structure's order.", "The formation energy is relative to hcp Mg, fcc Pt and trigonal Te.", "Our list of phases has no other structure of this formula, so none was compared."], "structure": {"cell": {"a": 3.987, "c": 7.512}, "sites": [["Mg", "1a", 0, 0, 0], ["Pt", "1c", 0.5, 0.5, 0], ["Pt", "4i", 0, 0.5, 0.2582], ["Te", "1d", 0.5, 0.5, 0.5]], "relaxed_in": "r²SCAN", "before_relaxation": {"source": "a calculated one from the Open Quantum Materials Database", "space_group": "P4/mmm", "cell": {"a": 4.021, "c": 7.492}, "sites": [["Mg", "1a", 0, 0, 0], ["Pt", "1c", 0.5, 0.5, 0], ["Pt", "4i", 0, 0.5, 0.2586], ["Te", "1d", 0.5, 0.5, 0.5]]}}, "values": {"formation_energy_eV_per_atom": -0.443, "energy_above_hull_meV_per_atom": 33, "cohesive_energy_eV_per_atom": 5.07, "band_gap_eV": 0.0, "states_at_fermi_level_per_eV_per_atom": 0.18, "unenhanced_sommerfeld_coefficient_mJ_per_K2_per_mol_of_atoms": 0.42, "density_g_per_cm3": 15.68, "volume_Å3_per_atom": 17.06, "magnetic_order": "none", "formation_energy_with_spin_orbit_eV_per_atom": -0.395, "band_gap_with_spin_orbit_eV": 0.0, "states_at_fermi_level_with_spin_orbit_per_eV_per_atom": 0.18, "dimensions_of_bonding": 3, "is_polar": false, "nearest_neighbours_Å": {"Pt–Te": 2.7, "Mg–Pt": 2.78, "Pt–Pt": 2.78}, "neighbours": {"Mg": "12 Pt (8 at 2.78 and 4 at 2.82 Å) [cuboctahedron]", "Pt1": "8 Pt at 2.78 Å and 4 Mg at 2.82 Å [cuboctahedron]", "Pt2": "2 Te at 2.70 Å, 2 Mg at 2.78 Å and 6 Pt (2 at 2.78 and 4 at 2.82 Å)", "Te": "8 Pt at 2.70 Å [distorted TePt₈ cube]"}, "shortest_distances_of_other_pairs_Å": {"Mg–Mg": 3.99}, "lowest_mixture_of_other_formulas": [{"formula": "MgPt3", "space_group": "Pm-3m", "share_of_atoms": 0.429, "formation_energy_eV_per_atom": -0.625, "structure_is_from": "the Materials Project"}, {"formula": "MgPt7", "space_group": "Fm-3m", "share_of_atoms": 0.286, "formation_energy_eV_per_atom": -0.348, "structure_is_from": "the Materials Project"}, {"formula": "PtTe", "space_group": "R-3m", "share_of_atoms": 0.286, "formation_energy_eV_per_atom": -0.381, "structure_is_from": "the Materials Project"}], "energy_above_that_mixture_meV_per_atom": 33}, "notes_on_the_results": {"notes": ["No lower state came from starting with parallel spins.", "Its electrons could fill whole bands, but these overlap the next by at least 1.00 eV."]}, "run_times": {"relaxation_and_ground_state": ["The learned potential PET-MAD, first guess at the structure, which DFT may not use (7 atoms): 13 s on 4 vCPUs (AMD EPYC).", "Our DFT code, r²SCAN single point, 5 runs (7 atoms): from 7 s (294 k-points, light settings) to 14 s (810 k-points) on 4 vCPUs (AMD EPYC), summing to 52 s.", "Our DFT code, r²SCAN relaxation (7 atoms, 300 k-points, 6 steps): 16 s on 4 vCPUs (AMD EPYC).", "Our DFT code, r²SCAN single point with band energies (7 atoms, 384 k-points, bands at 186 k-points): 16 s on 4 vCPUs (AMD EPYC).", "Our DFT code, r²SCAN single point with density of states (7 atoms, 144 k-points, 1,152-point k-mesh for the density of states): 13 s on 4 vCPUs (AMD EPYC).", "Our DFT code, r²SCAN+SOC single point with density of states (7 atoms, 144 k-points, 1,152-point k-mesh for the density of states): 15 s on 16 vCPUs (AMD EPYC).", "Together these used 11 vCPU-minutes."]}}